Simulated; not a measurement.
{"formula": "DyZnGa", "space_group": "P6_3/mmc", "property": "orbital make-up of the electronic states", "method": {"name": "r²SCAN, with Löwdin's projections of the states", "program": "our DFT code", "known_error": "In our tests on 61 crystals, our DFT code and VASP agreed within 0.05 eV on a centre and 1 point on a share nine times in ten, but another choice of orbitals often changes a share by 10 to 60% of itself, and typically moves a centre by 0.1 eV, or by 0.3 for an early metal's d and 0.7 for a metal's p."}, "notes": ["Our DFT code projects the states on free atoms' orbitals, made orthogonal by Löwdin's method, and our own script averages over energy, so counts and shares are approximate.", "A shell's centre is the mean energy of the middle 80% of its filled states, over all its element's atoms, and its marks are the means around their 10% and 90% points. Its count includes its share of the bonds, so a formally empty shell has one too.", "In our tests against measurement (in arXiv:1505.05245 and arXiv:2007.11150), r²SCAN put the d states of Zn and Cd 1.6 to 3.2 eV too high.", "Energies are from the Fermi level, and states are counted down to −17 eV. A shell may have gaps between its marks, so its centre is a mean and needn't be a level. Weight in a distant band can pull a mark far out, and the centre too.", "Densities of states are of both spins, and are converged to about 5%, except beside narrow peaks and in dips. Those at the Fermi level are averaged over about 0.1 eV, so beside a steep edge they take in its tail.", "The rest of the states lies in shells that aren't named, such as most elements' outer s, or in no orbital, as between the atoms. Most metals' empty p shells aren't projected on, so their neighbours' counts and shares take in part of that weight.", "The d shell of Dy is wide enough to take in part of the neighbours' states, so its weight in the filled states and at the Fermi level can be too high.", "The remaining notes are on the crystal's structure and ground state.", "A real form can lie above another if it is made at high pressure or temperature. DFT can also misrank two forms, as r²SCAN puts rutile above anatase, and hcp Co above bcc.", "Dy is calculated as trivalent, with its 4f electrons held in the core, so their moment and levels are left out. Its PAW file is pslibrary's, regenerated with an added f projector that was set by agreement with VASP."], "caution": "The crystal's structure or ground state is in some doubt; see the notes after the results.", "values": {"filled_shells": {"Dy 5d": {"electrons_per_atom": 2.3, "centre_eV": -2.24, "lower_mark_eV": -6.6, "upper_mark_eV": -0.3}, "Zn 3d": {"electrons_per_atom": 9.9, "centre_eV": -7.5, "lower_mark_eV": -7.8, "upper_mark_eV": -7.2}, "Ga 4s": {"electrons_per_atom": 1.3, "centre_eV": -6.66, "lower_mark_eV": -8.5, "upper_mark_eV": -3.2}, "Ga 4p": {"electrons_per_atom": 2.9, "centre_eV": -2.18, "lower_mark_eV": -5.7, "upper_mark_eV": -0.6}}, "states_at_the_fermi_level_per_eV_per_atom": 0.38, "mean_states_per_eV_per_atom_in_ranges_from_the_fermi_level": {"−1.5 to 0 eV": 0.57, "−0.3 to 0 eV": 0.4, "0 to 0.3 eV": 0.41, "0 to 1.5 eV": 0.4}, "shares_at_the_fermi_level_percent": {"Dy 5d": 70, "Ga 4p": 20, "Zn 3d": 1, "Ga 4s": 1, "the rest": 8}, "states_at_the_fermi_level_per_eV_per_atom_of_its_element": {"Dy 5d": 0.81, "Zn 3d": 0.017, "Ga 4s": 0.006, "Ga 4p": 0.23}}, "structure": {"cell": {"a": 4.341, "c": 7.301}, "sites": [["Dy", "2a", 0, 0, 0], ["Zn", "2c", "1/3", "2/3", 0.25], ["Ga", "2d", "1/3", "2/3", 0.75]], "relaxed_in": "r²SCAN", "starting_structure": "a calculated one from the Materials Project"}, "ground_state": {"method": "r²SCAN", "program": "our DFT code", "energy_above_hull_meV_per_atom": 29, "magnetic_order_without_4f_moments": "none"}, "notes_on_the_results": {"notes": ["Within 1.5 eV of the Fermi level the density of states, per eV and atom and averaged over about 0.1 eV, is highest (0.75) at −1.00 eV. It stays above half of that from −2.23 to −0.12 eV, which reaches beyond those 1.5 eV. Within 1.5 eV of the Fermi level it is lowest (0.34) at +0.90 eV.", "The remaining notes are on the crystal's structure and ground state.", "The crystal lies 29 meV per atom above another structure of this formula, one built by analogy with a form of ErZnGa, in space group P6_3mc."]}, "run_times": {"this_property": ["Our DFT code, r²SCAN single point with density of states (6 atoms, 500 k-points, 2,916-point k-mesh for the density of states): 25 s on 4 vCPUs (AMD EPYC)."]}}